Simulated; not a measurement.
{"formula": "CaScIn2", "space_group": "Fm-3m", "property": "optical response and colour of a metal", "method": {"name": "r²SCAN", "program": "dft", "known_error": "In our tests on 21 metals, its reflectance near 633 nm missed the measured one by 4 percentage points in the median, but by 19 to 28 in copper, TiN and AuAl₂, and in an earlier test by 38 in VN."}, "notes": ["The spectrum is that of independent particles, without local fields or spin–orbit coupling. The free electrons' damping isn't calculated, but taken as 0.1 eV. The transitions between bands are smeared by 0.1 eV, and their lifetimes, which would smooth peaks and dips, are left out.", "A reflectance is a flat surface's at normal incidence, and the colour is that of its mirror reflection in daylight. They and ε are means over polarisations. The film is free-standing and has that mean ε, and the sunlight is AM1.5G. The sphere is far smaller than the wavelength, and a value for a range is a mean over photon energy. The dip is the lowest clear local minimum from 390 to 750 nm, and its place is only rough.", "The lowest plasmon is taken as the first energy at which ε₁ rises through zero with an ε₂ under 2, or under 5 if that zero is sharp. The strongest peak of energy loss can lie far higher. Over 8 eV ε₁ often grazes zero, so the plasmon can be many eV wide, and another zero could have counted. Its energy hasn't been tested against measurement."], "values": {"unscreened_plasma_energy_of_free_electrons_eV": 4.71, "lowest_plasmon_eV": 11.9, "interband_onset_eV": null, "reflectance_percent": {"450 nm": 58, "550 nm": 57, "633 nm": 51, "650 nm": 50}, "permittivity_at_633_nm": {"ε1": 6.7, "ε2": 21}, "dip_in_reflectance": {"wavelength_nm": 700, "reflectance_percent": 48}, "interband_ε2": {"0.5 eV": 23, "0.75 eV": 17, "1 eV": 22, "1.25 eV": 22, "1.5 eV": 17, "2 eV": 23, "3 eV": 14, "5 eV": 7.0}, "colour_CIELAB": {"L*": 80, "a*": -2, "b*": -2, "C*": 3}, "sunlight_absorbed_by_an_opaque_piece_percent": 43, "daylight_through_a_10_nm_film_percent": 19, "absorption_of_a_small_sphere_in_water_um2_per_um3": {"400 to 700 nm": 13, "700 to 1350 nm": 6.8}, "mean_interband_ε2_from_800_to_2500_nm": 20}, "structure": {"cell": {"a": 7.368}, "sites": [["Ca", "4a", 0, 0, 0], ["Sc", "4b", 0.5, 0.5, 0.5], ["In", "8c", 0.25, 0.25, 0.25]], "relaxed_in": "r²SCAN", "starting_structure": "a calculated one from the Alexandria database"}, "ground_state": {"method": "r²SCAN", "program": "dft", "energy_above_hull_meV_per_atom": 80, "magnetic_order": "none"}, "notes_on_the_results": {"notes": ["The mean ε₁ first rises through zero at 1.43 eV, but with an ε₂ of 18 that is too damped to count as a plasmon. The lowest zero that is sharp, or has little loss, is the plasmon at 11.90 eV.", "Up to 8 eV, the mean ε₂ of the transitions between bands has local peaks of 23 at 1.1 eV and 25 at 2.1 eV. It is already over 1 at 0.3 eV, the lowest energy that is looked at, so no onset is given. A clear window, in which it stays under 1 just above the plasmon, is looked for only where the plasmon lies under 5 eV.", "The absorption of a small sphere of it in water has no strong, clear peak between 0.5 and 5 eV, but rises to 76 μm² per μm³ by 5 eV. The sphere's plasmon needs ε₁ near −3.5 and a small ε₂."]}, "run_times": {"this_property": ["r²SCAN single point with independent-particle optics (4 atoms, 9×9×9 k-mesh, 64 bands, k·p interpolation between the k-points): 32 s on 4 vCPUs (Intel Xeon)."]}}